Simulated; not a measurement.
{"material": "amorphous Ti₅₂La₄₈ oxide", "nominal_atomic_percent": {"La": 17.39, "O": 63.77, "Ti": 18.84}, "how_its_cells_were_made": "The learned potential PET-MAD-S 1.6 cooled 6 melts of about 101 atoms (starting temperature 3500 to 4200 K) at 77 to 93 K/ps, with its pressure corrected to DFT's, to 45% of their starting temperature, and then to 300 K in a few ps. VASP, in r²SCAN+rVV10 without spin, then relaxed each glass's atoms and volume at 0 K. Springs kept the hot anions from pairing. So fast a quench leaves more disorder than a real glass has, and the composition may really crystallise or unmix.", "cell": "Number 1 of 6. One cell's values scatter about the glass's.", "atoms_in_the_cell": {"La": 18, "O": 65, "Ti": 19}, "structure": {"method": "A learned potential's quench, last relaxed in r²SCAN+rVV10 by our DFT code.", "cubic_cell_side_angstrom": 11.18, "positions_angstrom": {"La": [[5.24, 6.51, 2.36], [1.46, 3.21, 6.25], [5.22, 3.28, 0.04], [6.0, 9.05, 6.32], [10.49, 10.54, 1.14], [4.74, 4.07, 7.68], [10.37, 8.36, 7.5], [8.37, 5.02, 9.13], [1.4, 5.22, 9.28], [10.2, 1.12, 8.82], [2.91, 6.62, 5.53], [4.99, 10.92, 9.7], [10.58, 3.62, 0.94], [8.7, 7.44, 3.23], [1.99, 10.63, 6.51], [2.42, 1.08, 3.04], [7.99, 2.84, 5.25], [6.27, 10.94, 2.57]], "O": [[0.86, 2.7, 8.58], [6.16, 2.49, 6.63], [3.3, 3.63, 9.46], [8.89, 7.37, 9.29], [10.15, 7.2, 5.25], [10.76, 5.6, 7.53], [6.83, 7.38, 4.72], [3.4, 1.52, 7.21], [10.61, 9.97, 5.63], [1.56, 9.22, 0.44], [8.47, 2.91, 8.23], [10.31, 5.77, 2.64], [5.88, 7.23, 11.16], [5.99, 4.05, 2.4], [9.21, 3.1, 2.85], [8.21, 5.29, 6.59], [0.77, 7.43, 9.9], [5.47, 8.55, 8.7], [5.37, 6.49, 6.76], [7.82, 0.64, 9.64], [8.38, 0.18, 1.5], [0.34, 10.42, 8.11], [3.26, 5.27, 3.31], [8.54, 0.82, 6.84], [1.02, 0.53, 10.37], [4.0, 5.18, 0.75], [7.87, 5.02, 4.06], [5.42, 4.57, 4.99], [3.88, 10.5, 2.44], [10.24, 5.49, 10.58], [1.64, 3.38, 0.18], [10.49, 9.44, 10.17], [1.45, 8.34, 6.2], [0.84, 5.36, 5.05], [4.22, 10.75, 5.45], [1.54, 7.51, 3.55], [6.49, 9.92, 0.01], [1.04, 3.89, 2.77], [9.86, 1.65, 11.03], [1.72, 10.03, 3.94], [2.83, 10.04, 8.88], [3.29, 6.94, 9.94], [9.33, 0.95, 4.37], [3.48, 2.53, 4.87], [6.74, 8.54, 2.21], [7.33, 10.29, 4.65], [1.48, 6.04, 1.17], [5.81, 2.31, 9.17], [10.39, 9.11, 3.09], [0.89, 1.42, 4.91], [0.19, 1.32, 2.31], [10.29, 3.5, 5.41], [8.34, 9.26, 6.84], [5.83, 1.8, 4.1], [5.95, 5.33, 9.27], [7.65, 5.99, 1.56], [3.51, 7.9, 1.53], [2.63, 5.04, 7.22], [3.58, 1.32, 10.74], [9.1, 8.21, 0.8], [4.22, 8.18, 4.16], [7.89, 3.4, 0.43], [3.72, 2.85, 2.15], [6.17, 1.3, 0.75], [5.86, 0.12, 7.45]], "Ti": [[7.2, 8.42, 0.47], [10.59, 2.04, 3.83], [5.11, 7.02, 9.53], [2.72, 4.43, 1.73], [7.96, 1.4, 0.2], [10.12, 7.49, 10.57], [3.09, 8.97, 3.03], [1.25, 10.02, 9.78], [4.78, 1.14, 6.12], [2.22, 7.51, 0.24], [0.78, 5.73, 3.18], [4.79, 3.27, 3.79], [2.21, 2.22, 10.05], [8.8, 10.63, 5.65], [7.11, 1.59, 8.14], [0.35, 8.8, 4.43], [6.7, 5.85, 5.59], [7.78, 4.36, 2.24], [10.18, 5.42, 5.87]]}}, "density": {"method": "The volume that VASP's r²SCAN+rVV10 gave after the learned potential's quench.", "known_error": "It was 4% from the measured density (root mean square) in 45 oxide glasses and dense films.", "g_per_cm3": 5.29}, "thermal_conductivity": {"method": "Calculated by the harmonic theory of Allen and Feldman, in r²SCAN+rVV10 without spin, by our plane-wave PAW DFT code. That relaxed the cell's atoms again at its volume, to 0.003 eV/Å, and found its force constants by perturbation theory, at 500 eV and Γ. They were interpolated to 4×4×4 wavevectors, with the long-ranged forces of the Born charges. A mode's diffusivity sums its couplings to the others by the heat flux, and we gave that sum's delta function a Gaussian's standard deviation of 1 meV, which is four spacings of the lower half of the modes. The modes have Bose–Einstein statistics, and the structure is frozen at every temperature. Anharmonicity, the long free paths of sound waves, any electrons' heat and a film's interfaces are left out.", "known_error": "It usually reads low, and it failed its check on films. For about 55 bulk oxide glasses at room temperature, it gave a median 0.8 of the measured value, and 0.65 to 1.1 for eight in ten. About a quarter of those were measured as diffusivities, which we multiplied by our own heat capacities. For 19 oxide and nitride films the median was 0.8 too, but that range was 0.5 to 1.6, and it predicted the changes between one laboratory's films no better than assuming none. In–Zn and In–Ga–Zn oxides read 0.45 to 0.75, and no oxide of Hf or Zr could be checked. Other temperatures are nearly unchecked, and the cold values can be much lower still, as Si₃N₄'s was at 100 K.", "cautions": ["Some of these results are doubtful; see the notes after them."], "at_300_k_w_per_m_k": 0.831, "along_x_y_and_z_at_300_k_w_per_m_k": [0.865, 0.843, 0.784], "by_temperature_w_per_m_k": {"100 K": 0.426, "150 K": 0.58, "200 K": 0.693, "250 K": 0.773, "300 K": 0.831, "400 K": 0.902, "500 K": 0.942, "600 K": 0.966}, "notes_on_the_results": {"cautions": ["In this cell, some interpolated modes away from Γ are imaginary, and are left out.", "In this cell, halving or doubling the Gaussian changes the value at 100 K by 11%."]}}, "dielectric_response": {"method": "Perturbation theory in r²SCAN+rVV10 by our DFT code, on a shifted 2×2×2 mesh, with the ions' part from the harmonic modes at Γ. One soft mode can dominate that part in a cell.", "known_error": "These weren't themselves checked against measurements. In 356 oxide cells both constants were a median 2% above those of a method in VASP, whose static constant erred by about 25% against measured oxides. That one was 1.6 to 1.8 times too high for five of nine films with much La or Zr, and only 0.4 to 0.6 of the four highest measured constants, those of Nb₂O₅, SrTa₂O₆, LaLuO₃ and a bismuth borate.", "electronic_dielectric_constant": 4.64, "static_dielectric_constant": 33.5, "mean_born_charges_e": {"La": 4.3, "O": -2.53, "Ti": 4.59}}, "run_times": ["r²SCAN+rVV10 relaxation, perturbation theory with a field and Allen–Feldman sums in our DFT code (102 atoms): 623 s on 16 vCPUs (AMD EPYC)."]}